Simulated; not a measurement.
{"formula": "Mg14AgIn", "space_group": "P4/mmm", "property": "relaxed structure and formation energy", "method": {"name": "r²SCAN", "program": "dft", "known_error": "On alloys and other crystals with few anions or none in our tests, it missed measured formation enthalpies by 0.05 eV per atom and volumes by 1.5% on average. Its competing phases and elements may have used any of our builds. Put on one zero, their energies agreed within 0.13 meV per atom in nine of ten, but about one magnetic run in fifty ended in another state."}, "notes": ["A learned potential took the relaxation's first steps, and DFT finished it. No distortion of lower symmetry was looked for, except any that an order of spins or orbitals brings, so the crystal may be unstable against one.", "The hull is built from a list of measured and predicted phases of these elements, in the same method. Most of those were relaxed by a learned potential and then loosely by DFT, which in a few left the potential's cell as it was.", "In our tests the cohesive energies of 22 transition metals missed by 0.4 eV per atom on average, and a compound carries its elements' errors in proportion.", "The states at the Fermi level are averaged over about 0.1 eV.", "A label such as Mg1 counts that element's sites, in the structure's order.", "The formation energy is relative to hcp Mg, fcc Ag and tetragonal In.", "Our list of phases has no other structure of this formula, so none was compared."], "values": {"formation_energy_eV_per_atom": -0.028, "energy_above_hull_meV_per_atom": 34, "cohesive_energy_eV_per_atom": 1.85, "band_gap_eV": 0.0, "states_at_fermi_level_per_eV_per_atom": 0.36, "unenhanced_sommerfeld_coefficient_mJ_per_K2_per_mol_of_atoms": 0.85, "density_g_per_cm3": 2.67, "volume_Å3_per_atom": 21.88, "magnetic_order": "none", "dimensions_of_bonding": 3, "is_polar": false, "nearest_neighbours_Å": {"Mg–Ag": 3.03, "Mg–Mg": 3.06, "Mg–In": 3.09}, "neighbours": {"Mg1 and Mg4": "12 Mg at 3.15 to 3.19 Å [cuboctahedron]", "Mg2": "12 Mg (4 at 3.19 and 8 at 3.20 Å) [cuboctahedron]", "Mg3": "8 Mg at 3.06 Å, 2 Ag at 3.19 Å and 2 In at 3.19 Å [cuboctahedron]", "Mg5": "1 Ag at 3.03 Å, 10 Mg at 3.06 to 3.24 Å and 1 In at 3.09 Å [cuboctahedron]", "Ag": "12 Mg (8 at 3.03 and 4 at 3.19 Å) [cuboctahedron]", "In": "12 Mg (8 at 3.09 and 4 at 3.19 Å) [cuboctahedron]"}, "lowest_mixture_of_other_formulas": [{"formula": "Mg", "share_of_atoms": 0.455}, {"formula": "Mg26Ag7", "space_group": "Fm-3", "share_of_atoms": 0.295, "formation_energy_eV_per_atom": -0.117, "structure_is_from": "the Materials Project"}, {"formula": "Mg3In", "space_group": "Pm-3m", "share_of_atoms": 0.25, "formation_energy_eV_per_atom": -0.111, "structure_is_from": "the Materials Project"}], "energy_above_that_mixture_meV_per_atom": 34}, "structure": {"cell": {"a": 6.378, "c": 8.604}, "sites": [["Mg", "1a", 0, 0, 0], ["Mg", "1c", 0.5, 0.5, 0], ["Mg", "2e", 0, 0.5, 0.5], ["Mg", "2f", 0, 0.5, 0], ["Mg", "8r", 0.2457, 0.2457, 0.26], ["Ag", "1b", 0, 0, 0.5], ["In", "1d", 0.5, 0.5, 0.5]], "relaxed_in": "r²SCAN", "before_relaxation": {"source": "a calculated one from the Alexandria database", "space_group": "P4/mmm", "cell": {"a": 6.464, "c": 8.562}, "sites": [["Mg", "1a", 0, 0, 0], ["Mg", "1c", 0.5, 0.5, 0], ["Mg", "2e", 0, 0.5, 0.5], ["Mg", "2f", 0, 0.5, 0], ["Mg", "8r", 0.2453, 0.2453, 0.2576], ["Ag", "1b", 0, 0, 0.5], ["In", "1d", 0.5, 0.5, 0.5]]}}, "notes_on_the_results": {"notes": ["The relaxed crystal is itself among the listed phases, one from Alexandria.", "No moments survive from a start with parallel spins."]}, "run_times": {"relaxation_and_ground_state": ["The learned potential PET-MAD, first guess at the structure, which DFT may not use (16 atoms): 21 s on 4 vCPUs (AMD EPYC).", "r²SCAN single point, 2 runs (16 atoms, spin-polarised): 5 s (36 k-points) and 8 s (96 k-points, light settings) on 16 vCPUs (AMD EPYC).", "r²SCAN single point (16 atoms, 640 k-points): 49 s on 4 vCPUs (Intel Xeon 6975P-C).", "r²SCAN single point (16 atoms, 96 k-points, light settings): 2 s on one H100 GPU.", "r²SCAN relaxation (16 atoms, 108 k-points, 9 steps): 27 s on 4 vCPUs (Intel Xeon 6975P-C).", "r²SCAN single point with band energies (16 atoms, 150 k-points, bands at 72 k-points): 3 s on one H100 GPU.", "Together these used 9.9 vCPU-minutes and 5 s of an H100."]}}